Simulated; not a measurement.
{"reaction": "ZnH(NiPr2) → ZnH2 + iPrN=CMe2", "what": "β-Hydride elimination from NiPr2 in (diisopropylamido)hydridozinc, in the gas", "ligands": {"NiPr2": "diisopropylamido"}, "about": "Each species is calculated as one uncharged molecule in vacuum, in its lowest form found, whatever its form in a real solid, liquid or vapour. Molecules are chosen to fill series, and some have never been made.", "series": ["β-Hydride elimination from NiPr2 in MH(NiPr2), in the gas", "β-Hydride elimination from X in ZnHX, in the gas", "β-Hydride elimination from NiPr2 in Zn(NiPr2)Z, in the gas"], "method": {"program": "The DFT code, in Gaussian basis sets, with all electrons and scalar relativity (X2C).", "structures": "Shapes, conformers and spins were searched with the learned potential OrbMol-v2. The lowest few of each spin were then relaxed in PBE0-D3(BJ), which also gave the harmonic vibrations. That used x2c-TZVPPall on C and H, and the energies' basis on other atoms.", "energies": "Single points on those structures, each with a search for lower electronic states, in x2c-TZVPPall (quadruple zeta from K on) with added diffuse functions, and with no counterpoise correction. Open shells are unrestricted, and so is a singlet where that lowers it. Each species has the spin that is lowest in ωB97M-V, which is the main method. ωB97M(2) is a double hybrid.", "CCSD(T)": "On restricted Hartree–Fock orbitals, in x2c-TZVPPall, plus MP2's change on going to x2c-QZVPPall with added diffuse functions. Hf to Hg instead have cc-pwCVTZ-PP and cc-pwCVQZ-PP, with core potentials. The valence is correlated, with any shells just under it, and the rest is frozen. It isn't extrapolated to a complete basis.", "thermal_terms": "An ideal gas at 1 bar, of rigid rotors with PBE0-D3(BJ)'s unscaled harmonic vibrations. The entropy of modes under about 100 cm⁻¹ is damped by Grimme's formula. Only one conformer counts, so entropies and free energies of floppy molecules are rough. All the methods share these terms, and the spin–orbit shift.", "charges_and_bond_orders": "Intrinsic charges and spin populations come from the DFT code's own form of intrinsic atomic orbitals, and bond orders are Wiberg–Mayer indices in similar orbitals.", "spin_orbit_coupling": "Only degenerate radicals' first-order lowering is counted, from their PBE0 orbitals, or for a free atom from the DFT code's built-in PBE atom."}, "check_against_measurements": "This kind of step is unchecked, as the check had no such case. On 16 measured enthalpies of reductive elimination (of H2, CH4, SiH4 or a halogen, mostly from groups 13 and 14), ωB97M-V is off by a mean of 11 kJ/mol (3.7%), and passes the marks that were set beforehand.", "check_of_the_search": "Of 139 random reactions that were searched again, with 2.5 times the effort and other random starts, 0 of 263 species and 2 of 32 saddles came out over 4 kJ/mol lower. The largest fall in a barrier was 41 kJ/mol (13%). The reaction enthalpies moved by a mean of 0.1 kJ/mol (0.04%). That leaves out 1 whose repeat hadn't ended.", "products_less_reactants": {"enthalpy_at_298_K_kJ_per_mol": {"ωB97M-V": 92.0, "PBE0-D3(BJ)": 100.7, "r²SCAN-D4": 98.6, "ωB97M(2)": 102.3, "CCSD(T)": 113.6}, "agreement": "The 5 values agree on its sign. They span 22 kJ/mol, or 24% of ωB97M-V's.", "its_parts_kJ_per_mol": {"ωB97M-V electronic energy": 108.4, "spin–orbit shift": 0.0, "PBE0-D3(BJ) zero-point energy": -20.4, "heating to 298 K": 4.0}, "PBE0-D3(BJ)_entropy_at_298_K_J_per_mol_K": 156, "ωB97M-V_Gibbs_energy_at_1_bar_kJ_per_mol": {"298 K": 45, "500 K": 13, "700 K": -19}, "D3(BJ)_dispersion's_part_of_PBE0's_value_kJ_per_mol": 13.6}, "barrier": {"path": "One step, in the reactant's spin, in which a hydrogen moves from the ligand's β carbon to the centre, through a four-membered ring. No other mechanism was searched, and one may be faster.", "search": "It's the lowest found in 24 tries with the learned potential OrbMol-v2, refined in PBE0-D3(BJ). Only the potential's own saddle, which lies close by, was followed downhill to both sides.", "check_against_measurements": "This reaction counts as unchecked, as the check had too few cases like it. A check on 9 measured activation energies (of β-hydride elimination from alkyls of B, Al and Ga, and of the decay of SiH4, Si2H6 and GeH4) missed its marks, as only 5 gave a saddle in PBE0. With ωB97M-V added for such saddles, 9 of the same cases give one, and ωB97M-V is off by a mean of 10 kJ/mol (6.3%), and most on Si2H6, whose saddle lies under its products. Its changes between like molecules are 83% off, and too few are clear for a verdict.", "from_the_separate_reactants_to_the_saddle_without_tunnelling": {"enthalpy_at_298_K_kJ_per_mol": {"ωB97M-V": 159.4, "PBE0-D3(BJ)": 156.7, "r²SCAN-D4": 144.9, "ωB97M(2)": 162.4, "CCSD(T)": 157.5}, "agreement": "The 5 values agree on its sign. They span 17 kJ/mol, or 11% of ωB97M-V's.", "its_parts_kJ_per_mol": {"ωB97M-V electronic energy": 176.1, "spin–orbit shift": 0.0, "PBE0-D3(BJ) zero-point energy": -15.7, "heating to 298 K": -0.9}, "PBE0-D3(BJ)_entropy_at_298_K_J_per_mol_K": -5, "ωB97M-V_Gibbs_energy_at_1_bar_kJ_per_mol": {"298 K": 161, "500 K": 161, "700 K": 160}, "D3(BJ)_dispersion's_part_of_PBE0's_value_kJ_per_mol": -1.4}, "saddle_in_PBE0-D3(BJ)": {"imaginary_wavenumber_cm⁻¹": 737, "breaking": [{"bond": "C–H", "length_Å": 1.638, "order": 0.4}, {"bond": "Zn–N", "length_Å": 2.04, "order": 0.17}], "forming": [{"bond": "Zn–H", "length_Å": 1.695, "order": 0.17}], "moving_hydrogen's_intrinsic_charge_e": -0.4, "centre's_intrinsic_charge_e": 1.23, "atoms_Å": "Zn 0.000 0.000 0.000; H 0.185 -1.237 -0.855; C -1.857 2.149 0.705; C -0.529 1.749 1.304; C 0.262 2.911 1.842; N -0.537 0.536 1.894; C 0.482 0.221 2.890; C 1.842 -0.113 2.280; C -0.021 -0.943 3.722; H -2.492 2.511 1.520; H -1.747 2.933 -0.042; H -2.366 1.291 0.262; H 0.249 1.671 -0.135; H 0.234 3.747 1.146; H 1.298 2.658 2.050; H -0.207 3.228 2.780; H 0.611 1.081 3.559; H 1.777 -1.036 1.694; H 2.594 -0.275 3.055; H 2.213 0.683 1.628; H -0.180 -1.817 3.086; H 0.696 -1.210 4.501; H -0.973 -0.694 4.191"}}, "rates": {"method": "Transition-state theory for this one path, with no tunnelling or recrossing. It's capped where the step or its reverse would outrun the collisions of hard spheres 5 Å across. It's the forward rate alone, in the high-pressure limit, so a small molecule at a reactor's pressure can be far slower, and a surface far faster. The rates aren't checked against measurements, and an error of 10 kJ/mol changes one 8-fold at 300 °C. The methods share their entropies, whose error can be tenfold too, and isn't in the spread.", "200 °C": {"log10_of_the_rate_per_s": {"ωB97M-V": -4.7, "PBE0-D3(BJ)": -4.4, "r²SCAN-D4": -3.1, "ωB97M(2)": -5.1, "CCSD(T)": -4.5}, "spread_across_methods_in_powers_of_ten": 1.9, "in_ωB97M-V": {"set_by": "the saddle", "ΔH_kJ_per_mol": 160, "log10_of_the_prefactor_of_exp(−ΔH/RT)_per_s": 12.9}}, "300 °C": {"log10_of_the_rate_per_s": {"ωB97M-V": -1.5, "PBE0-D3(BJ)": -1.3, "r²SCAN-D4": -0.2, "ωB97M(2)": -1.8, "CCSD(T)": -1.4}, "spread_across_methods_in_powers_of_ten": 1.6, "in_ωB97M-V": {"set_by": "the saddle", "ΔH_kJ_per_mol": 160, "log10_of_the_prefactor_of_exp(−ΔH/RT)_per_s": 13.0}}, "400 °C": {"log10_of_the_rate_per_s": {"ωB97M-V": 0.7, "PBE0-D3(BJ)": 0.9, "r²SCAN-D4": 1.9, "ωB97M(2)": 0.5, "CCSD(T)": 0.9}, "spread_across_methods_in_powers_of_ten": 1.4, "in_ωB97M-V": {"set_by": "the saddle", "ΔH_kJ_per_mol": 160, "log10_of_the_prefactor_of_exp(−ΔH/RT)_per_s": 13.1}}}, "species": [{"species": "ZnH(NiPr2)", "name": "(diisopropylamido)hydridozinc", "formula": "C6H15NZn", "spin": "singlet", "starts_relaxed": {"by the learned potential": 40, "by DFT, until clearly higher": 3}, "in_PBE0-D3(BJ)": {"bonds_to_the_centre": [{"ligand": "H", "count": 1, "distances_Å": {"Zn–H": 1.506}, "bond_order": 0.63, "relaxed_force_constant_N_per_m": 235, "ligand's_intrinsic_charge_e": -0.47}, {"ligand": "NiPr2", "count": 1, "distances_Å": {"Zn–N": 1.816}, "bond_order": 0.45, "relaxed_force_constant_N_per_m": 330, "ligand's_intrinsic_charge_e": -0.7}], "angles_degrees": {"H–Zn–N": [180]}, "centre's_charge_e": {"intrinsic": 1.17, "Bader": 0.87}, "dipole_moment_D": 0.88, "highest_filled_level_eV": -5.72, "orbital_gap_eV": 5.52, "zero_point_energy_kJ_per_mol": 526.2, "entropy_at_298_K_J_per_mol_K": 431, "strongest_harmonic_infrared_bands_[cm⁻¹,km/mol]": [[1222, 102], [2005, 138], [2970, 65], [3112, 59], [3126, 128]], "atoms_Å": "Zn 0.000 0.000 0.000; H -0.836 -1.098 -0.604; C 0.613 2.563 -1.320; C 1.115 2.627 0.111; C 0.359 3.708 0.881; N 1.008 1.323 0.729; C 1.746 1.127 1.957; C 3.253 1.028 1.730; C 1.246 -0.119 2.665; H -0.445 2.271 -1.342; H 0.683 3.534 -1.813; H 1.187 1.840 -1.906; H 2.173 2.929 0.069; H 0.510 4.692 0.429; H 0.689 3.767 1.919; H -0.711 3.486 0.880; H 1.568 1.977 2.634; H 3.482 0.148 1.123; H 3.790 0.945 2.678; H 3.639 1.905 1.208; H 1.405 -1.006 2.038; H 1.785 -0.292 3.598; H 0.181 -0.040 2.895"}}, {"species": "ZnH2", "name": "zinc dihydride", "formula": "H2Zn", "spin": "singlet", "starts_relaxed": {"by the learned potential": 8, "by DFT, until clearly higher": 3}, "in_PBE0-D3(BJ)": {"bonds_to_the_centre": [{"ligand": "H", "count": 2, "distances_Å": {"Zn–H": 1.527}, "bond_order": 0.51, "relaxed_force_constant_N_per_m": 222, "ligand's_intrinsic_charge_e": -0.51}], "angles_degrees": {"H–Zn–H": [180]}, "centre's_charge_e": {"intrinsic": 1.02, "Bader": 0.73}, "dipole_moment_D": 0.0, "highest_filled_level_eV": -8.05, "orbital_gap_eV": 7.32, "zero_point_energy_kJ_per_mol": 31.2, "entropy_at_298_K_J_per_mol_K": 201, "strongest_harmonic_infrared_bands_[cm⁻¹,km/mol]": [[662, 300], [1944, 315]], "atoms_Å": "Zn 0.000 0.000 0.000; H 1.428 -0.131 0.524; H -1.428 0.131 -0.524"}}, {"species": "iPrN=CMe2", "name": "N-isopropyl-2-propanimine", "formula": "C6H13N", "smiles": "CC(C)=NC(C)C", "spin": "singlet"}], "run_times": ["search over shapes, conformers and spins, with the learned potential OrbMol-v2, 3 runs (3 to 23 atoms): 14 to 191 s each on 4 vCPUs (AMD EPYC).", "PBE0-D3(BJ) relaxations and vibrations, in the DFT code, 2 runs (20 to 23 atoms): 37 to 365 s each on 8 vCPUs (AMD EPYC).", "single points in four functionals, with PBE0's charges and bond orders, in the DFT code, 3 runs (20 to 23 atoms): 65 to 203 s each on 8 vCPUs (AMD EPYC).", "PBE0-D3(BJ) relaxations and vibrations, in the DFT code (3 atoms): 23 s on 4 vCPUs (AMD EPYC).", "single points in four functionals, with PBE0's charges and bond orders, in the DFT code (3 atoms): 10 s on 4 vCPUs (AMD EPYC).", "CCSD(T) in a triple-zeta basis, and MP2 in a quadruple-zeta one, in the DFT code, 2 runs (23 atoms): 551 to 591 s each on 32 vCPUs (AMD EPYC).", "CCSD(T) in a triple-zeta basis, and MP2 in a quadruple-zeta one, in the DFT code (3 atoms): 8 s on 4 vCPUs (AMD EPYC).", "CCSD(T) in a triple-zeta basis, and MP2 in a quadruple-zeta one, in the DFT code (20 atoms): 142 s on 16 vCPUs (AMD EPYC).", "search for the saddle point, with the learned potential OrbMol-v2 (23 atoms): 248 s on 4 vCPUs (AMD EPYC).", "PBE0-D3(BJ) saddle search and vibrations, in the DFT code (23 atoms): 139 s on 8 vCPUs (AMD EPYC)."]}